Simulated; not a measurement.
{"formula": "Zr3NiAl2N", "space_group": "Fd-3m", "property": "relaxed structure and formation energy", "method": {"name": "r²SCAN", "program": "dft", "known_error": "On alloys and other crystals with few anions or none in our tests, it missed measured formation enthalpies by 0.05 eV per atom and volumes by 1.5% on average. Its competing phases and elements may have used any of our builds. Put on one zero, their energies agreed within 0.13 meV per atom in nine of ten, but about one magnetic run in fifty ended in another state."}, "notes": ["A learned potential took the relaxation's first steps, and DFT finished it. No distortion of lower symmetry was looked for, except any that an order of spins or orbitals brings, so the crystal may be unstable against one.", "The hull is built from a list of measured and predicted phases of these elements, in the same method. Most of those were relaxed by a learned potential and then loosely by DFT, which in a few left the potential's cell as it was.", "In our tests the cohesive energies of 22 transition metals missed by 0.4 eV per atom on average, and a compound carries its elements' errors in proportion.", "The states at the Fermi level are averaged over about 0.1 eV.", "Our list of phases has no other structure of this formula, so none was compared."], "values": {"formation_energy_eV_per_atom": -1.06, "energy_above_hull_meV_per_atom": 0, "cohesive_energy_eV_per_atom": 5.87, "band_gap_eV": 0.0, "states_at_fermi_level_per_eV_per_atom": 0.27, "unenhanced_sommerfeld_coefficient_mJ_per_K2_per_mol_of_atoms": 0.65, "density_g_per_cm3": 6.12, "volume_Å3_per_atom": 15.51, "magnetic_order": "none", "dimensions_of_bonding": 3, "is_polar": false, "nearest_neighbours_Å": {"Zr–N": 2.26, "Ni–Al": 2.57}, "neighbours": {"Zr": "2 N at 2.26 Å (140° apart), 4 Al (2 at 2.92 and 2 at 3.09 Å), 2 Ni at 3.08 Å and 8 Zr (4 at 3.17 and 4 at 3.23 Å)", "Ni": "6 Al at 2.57 Å and 6 Zr at 3.08 Å [icosahedron]", "Al": "3 Ni at 2.57 Å, 3 Al at 2.69 Å and 6 Zr (3 at 2.92 and 3 at 3.09 Å) [icosahedron]", "N": "6 Zr at 2.26 Å [NZr₆ octahedron]"}, "lowest_mixture_of_other_formulas": [{"formula": "ZrNiAl", "space_group": "P-62m", "share_of_atoms": 0.429, "formation_energy_eV_per_atom": -0.677, "structure_is_from": "the Materials Project"}, {"formula": "Zr3AlN", "space_group": "Cmcm", "share_of_atoms": 0.238, "formation_energy_eV_per_atom": -1.095, "structure_is_from": "the Materials Project"}, {"formula": "ZrN", "space_group": "P6_3/mmc", "share_of_atoms": 0.191, "formation_energy_eV_per_atom": -1.953, "structure_is_from": "our own calculations"}, {"formula": "ZrAl2", "space_group": "P6_3/mmc", "share_of_atoms": 0.143, "formation_energy_eV_per_atom": -0.607, "structure_is_from": "the Materials Project"}], "energy_above_that_mixture_meV_per_atom": -50}, "structure": {"origin_choice": 2, "cell": {"a": 12.02}, "sites": [["Zr", "48f", 0.4351, 0.125, 0.125], ["Ni", "16c", 0, 0, 0], ["Al", "32e", 0.204, 0.204, 0.204], ["N", "16d", 0.5, 0.5, 0.5]], "relaxed_in": "r²SCAN", "before_relaxation": {"source": "a guess, made by putting other elements into another crystal's structure, and relaxing or resizing it with learned potentials", "space_group": "Fd-3m", "origin_choice": 2, "cell": {"a": 12.039}, "sites": [["Zr", "48f", 0.4357, 0.125, 0.125], ["Ni", "16c", 0, 0, 0], ["Al", "32e", 0.2044, 0.2044, 0.2044], ["N", "16d", 0.5, 0.5, 0.5]]}}, "notes_on_the_results": {"notes": ["The formation energy is relative to ω-Zr (lower in r²SCAN than its usual form), ferromagnetic fcc Ni, fcc Al and N₂ molecules.", "The ZrN in the mixture lies 16 meV per atom below a measured form, which is in space group Fm-3m (COD 1538058).", "The relaxed crystal is itself among the listed phases, one built by analogy with a form of Ti₃NiAl₂N.", "No lower state came from starting with parallel spins."]}, "run_times": {"relaxation_and_ground_state": ["The learned potential PET-OMat, first guess at the structure, which DFT may not use (28 atoms): 9 s on 4 vCPUs (AMD EPYC).", "r²SCAN single point, 2 runs (28 atoms): 14 s (5×5×5 k-mesh, light settings) and 16 s (3×3×3 k-mesh, spin-polarised) on 4 vCPUs (AMD EPYC).", "r²SCAN single point, 3 runs (28 atoms): from 9 s (6×6×6 k-mesh) to 12 s (5×5×5 k-mesh, spin-polarised, light settings) on 16 vCPUs (AMD EPYC), summing to 32 s.", "r²SCAN relaxation (28 atoms, 5×5×5 k-mesh, 5 steps): 12 s on 16 vCPUs (AMD EPYC).", "r²SCAN single point with band energies (28 atoms, 5×5×5 k-mesh, bands at 29 k-points): 13 s on 16 vCPUs (AMD EPYC).", "Together these used 18 vCPU-minutes."]}}